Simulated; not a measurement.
{"material": "amorphous Hf₀.₈In₀.₂O₁.₉ on GaN", "family": "amorphous insulators on GaN and silicon carbide", "design": {"channel": "GaN", "host": "Hf", "guest": "In", "share": 0.2, "nitrogen": 0}, "what": "one cell of amorphous Hf₀.₈In₀.₂O₁.₉", "formula": "Hf32In8O76", "method": "Quenched from the melt with the learned potential PET-MAD, which also gave the vibrations, and relaxed with its cell in r²SCAN (our DFT code). The gap with vibrations is from one snapshot, so its difference from the gap at rest is noisy. A gap is at Γ. It passes over one filled level for every 20 anions, and up to as many empty ones that are spread over fewer than ten atoms. The optical permittivity is from r²SCAN in VASP.", "check_against_measurements": {"summary": "Barriers for holes were compared with 18 photoemission values from three groups, mostly of simple oxides on GaN. A change of insulator within one group's values was 0.63 eV off, against 1.03 eV for predicting no change, but among the metal oxides alone it was hardly better than predicting no change. Barriers for electrons failed the same check (1.6 eV off, no better than no change), and oxynitrides, the interface's own dipole and the other properties are unchecked.", "properties": {"barrier for holes": {"bar": "missed, with an error in a change of 0.63 eV, where 0.5 was allowed and predicting no change gives 1.03", "least_change_taken_as_resolved": "0.65 eV"}}, "failed": {"barrier for electrons": "an error in a change of 1.63 eV, against a bar of 0.50 and 1.60 for predicting no change"}}, "known_limit": "Against 12 measured cases on GaN and SiC, ten of this method's conduction edges were within about 0.8 eV, as often high as low. MgO's was about 3 eV too low, and that of an oxide of Al and Ti 1.5 eV too high. So a change in the barrier for electrons between insulators was no better than predicting none.", "caveats": ["By our own rule, a cell is partly crystallised if its cations' strongest Bragg peak is over half a perfect crystal's. Glassy ones have 0.15 to 0.4 of it, and some lie between.", "The hybrid's gaps of these glasses can miss those of real films by about 2 eV either way. Silica's is 9.9 eV against a measured 8.9 (Afanas'ev and Stesmans, 2000), and MgO's barriers on GaN are 2.3 eV for holes and 0.1 for electrons, against a measured 1.2 and 2.8 (Supardan and colleagues, 2019)."], "quench_ps": 13.8, "partly_crystallised": false, "density_g_cm3": 8.251, "optical_permittivity_zz": 4.011, "gap_ev": {"r2scan": 3.631, "hse06": 4.683, "dielectric_dependent_pbe0": 5.425, "dielectric_dependent_pbe0_with_vibrations": 4.868}, "cations": {"Hf": {"anions_around": 6.25, "median_bond_angstrom": 2.099}, "In": {"anions_around": 5.625, "median_bond_angstrom": 2.152}}, "largest_force_left_ev_angstrom": 0.044, "structure_from_learned_potential": {"lattice_angstrom": [[11.66, 0.0, 0.0], [0.0, 11.66, 0.0], [0.0, 0.0, 11.66]], "sites_fractional": [["O", 0.7149, 0.9201, 0.7347], ["Hf", 0.6684, 0.8712, 0.2807], ["O", 0.0662, 0.7347, 0.7702], ["O", 0.5946, 0.5448, 0.8736], ["Hf", 0.0559, 0.4328, 0.8985], ["O", 0.9238, 0.344, 0.9611], ["In", 0.3079, 0.8438, 0.4799], ["O", 0.1368, 0.4886, 0.033], ["Hf", 0.1914, 0.7178, 0.245], ["O", 0.6261, 0.3923, 0.1412], ["O", 0.0088, 0.6718, 0.2612], ["Hf", 0.2376, 0.4368, 0.1585], ["O", 0.3424, 0.7025, 0.3711], ["In", 0.188, 0.1479, 0.5581], ["O", 0.8016, 0.5107, 0.4623], ["O", 0.7285, 0.8519, 0.4348], ["Hf", 0.3967, 0.7149, 0.9444], ["Hf", 0.3029, 0.1904, 0.3027], ["O", 0.4225, 0.3883, 0.8453], ["In", 0.954, 0.5266, 0.3524], ["O", 0.5161, 0.0393, 0.7715], ["O", 0.6848, 0.0495, 0.2588], ["O", 0.7505, 0.1992, 0.1126], ["O", 0.638, 0.3608, 0.7155], ["O", 0.6522, 0.7073, 0.1961], ["In", 0.3032, 0.2534, 0.7922], ["O", 0.2071, 0.3039, 0.6416], ["O", 0.671, 0.0413, 0.9371], ["Hf", 0.2199, 0.636, 0.7256], ["O", 0.9029, 0.5542, 0.8036], ["O", 0.8796, 0.1547, 0.3265], ["Hf", 0.1296, 0.8297, 0.9311], ["O", 0.4793, 0.0046, 0.0764], ["O", 0.2499, 0.5296, 0.5757], ["O", 0.9451, 0.3818, 0.6532], ["O", 0.0138, 0.1443, 0.5585], ["O", 0.7259, 0.7655, 0.9008], ["Hf", 0.5124, 0.3712, 0.2694], ["In", 0.3546, 0.5263, 0.4351], ["O", 0.9593, 0.148, 0.8057], ["O", 0.5872, 0.0801, 0.4823], ["Hf", 0.3459, 0.9654, 0.7848], ["Hf", 0.8009, 0.3666, 0.0849], ["O", 0.1721, 0.9674, 0.5367], ["Hf", 0.076, 0.8676, 0.6507], ["Hf", 0.8515, 0.0618, 0.1674], ["In", 0.9507, 0.8023, 0.1489], ["O", 0.4738, 0.2333, 0.6883], ["O", 0.8973, 0.0403, 0.9943], ["O", 0.3318, 0.7053, 0.1324], ["O", 0.3101, 0.8744, 0.9589], ["Hf", 0.892, 0.2115, 0.6458], ["O", 0.4723, 0.2016, 0.2271], ["O", 0.5187, 0.229, 0.9786], ["Hf", 0.3107, 0.0199, 0.0488], ["Hf", 0.1054, 0.4262, 0.5787], ["O", 0.1316, 0.8014, 0.1083], ["O", 0.7782, 0.5346, 0.0288], ["O", 0.3965, 0.3986, 0.1127], ["O", 0.5412, 0.797, 0.0044], ["Hf", 0.5934, 0.2067, 0.8132], ["Hf", 0.8738, 0.5684, 0.6167], ["O", 0.2077, 0.546, 0.2819], ["Hf", 0.5803, 0.1311, 0.1056], ["Hf", 0.6615, 0.6631, 0.0274], ["O", 0.6864, 0.3391, 0.9314], ["O", 0.2274, 0.6854, 0.9013], ["O", 0.9087, 0.396, 0.2265], ["O", 0.3498, 0.3635, 0.343], ["O", 0.1321, 0.0154, 0.9907], ["O", 0.1315, 0.1423, 0.3676], ["O", 0.1257, 0.4953, 0.7527], ["O", 0.1452, 0.284, 0.8967], ["Hf", 0.4588, 0.0915, 0.5869], ["Hf", 0.0359, 0.1523, 0.9655], ["O", 0.7926, 0.8872, 0.1539], ["O", 0.1761, 0.8574, 0.3477], ["O", 0.9879, 0.1832, 0.131], ["O", 0.6236, 0.3167, 0.3886], ["O", 0.2986, 0.1019, 0.6886], ["Hf", 0.8027, 0.897, 0.5799], ["O", 0.5002, 0.5907, 0.0544], ["Hf", 0.8263, 0.0324, 0.8376], ["Hf", 0.4738, 0.6903, 0.2298], ["O", 0.9305, 0.9226, 0.7428], ["Hf", 0.6681, 0.4179, 0.5341], ["O", 0.055, 0.3764, 0.4153], ["Hf", 0.0607, 0.9795, 0.392], ["O", 0.0167, 0.5754, 0.5231], ["O", 0.404, 0.9262, 0.6016], ["O", 0.9662, 0.8922, 0.5082], ["O", 0.3467, 0.1401, 0.4606], ["Hf", 0.0154, 0.2593, 0.2881], ["O", 0.7501, 0.1638, 0.7542], ["O", 0.1766, 0.9246, 0.7813], ["Hf", 0.7224, 0.1556, 0.4214], ["O", 0.4952, 0.5405, 0.3141], ["O", 0.2755, 0.0582, 0.2065], ["O", 0.703, 0.5457, 0.6575], ["O", 0.4993, 0.4786, 0.5556], ["In", 0.8839, 0.7424, 0.821], ["O", 0.5033, 0.8441, 0.2954], ["O", 0.8077, 0.0673, 0.5474], ["Hf", 0.5038, 0.4917, 0.7298], ["O", 0.3882, 0.6134, 0.7758], ["O", 0.7721, 0.28, 0.5363], ["Hf", 0.6002, 0.8968, 0.8651], ["O", 0.9788, 0.9587, 0.2448], ["O", 0.3298, 0.1054, 0.903], ["O", 0.964, 0.7901, 0.9705], ["In", 0.7544, 0.4629, 0.8286], ["O", 0.8543, 0.7346, 0.6393], ["O", 0.1764, 0.2893, 0.2082], ["Hf", 0.5261, 0.4135, 0.9934], ["O", 0.2082, 0.7566, 0.6044], ["O", 0.4519, 0.8232, 0.8093]]}, "structure_after_r2scan": {"lattice_angstrom": [[11.809, 0.241, -0.095], [0.241, 11.809, -0.01], [-0.095, -0.01, 11.328]], "sites_fractional": [["O", 0.7187, 0.9203, 0.7452], ["Hf", 0.6621, 0.8779, 0.2827], ["O", 0.0676, 0.7354, 0.7711], ["O", 0.5701, 0.5291, 0.8529], ["Hf", 0.0449, 0.4303, 0.8943], ["O", 0.9155, 0.3438, 0.9554], ["In", 0.3072, 0.8473, 0.4806], ["O", 0.1246, 0.4858, 0.0337], ["Hf", 0.1935, 0.7194, 0.2482], ["O", 0.6202, 0.3853, 0.1378], ["O", 0.0124, 0.6703, 0.259], ["Hf", 0.2338, 0.4352, 0.1593], ["O", 0.3467, 0.7046, 0.3737], ["In", 0.1863, 0.1451, 0.5586], ["O", 0.8096, 0.5122, 0.4595], ["O", 0.724, 0.8571, 0.4393], ["Hf", 0.4047, 0.7127, 0.9366], ["Hf", 0.3035, 0.1921, 0.3002], ["O", 0.3948, 0.3924, 0.8514], ["In", 0.955, 0.5273, 0.3479], ["O", 0.5182, 0.0437, 0.773], ["O", 0.6833, 0.0547, 0.26], ["O", 0.7485, 0.1991, 0.1105], ["O", 0.6254, 0.3618, 0.7002], ["O", 0.6571, 0.7098, 0.2128], ["In", 0.2984, 0.2493, 0.8052], ["O", 0.201, 0.2962, 0.6473], ["O", 0.6788, 0.0486, 0.9415], ["Hf", 0.2176, 0.6335, 0.7271], ["O", 0.9027, 0.5516, 0.8134], ["O", 0.8835, 0.1518, 0.3288], ["Hf", 0.1332, 0.8298, 0.9332], ["O", 0.4919, 0.0052, 0.0577], ["O", 0.2638, 0.5141, 0.5855], ["O", 0.9575, 0.3772, 0.6561], ["O", 0.0126, 0.1357, 0.5461], ["O", 0.7258, 0.7632, 0.9095], ["Hf", 0.5086, 0.3708, 0.2674], ["In", 0.3534, 0.5283, 0.4303], ["O", 0.9642, 0.1403, 0.8023], ["O", 0.5885, 0.0945, 0.4918], ["Hf", 0.3468, 0.9625, 0.7846], ["Hf", 0.7964, 0.3598, 0.0815], ["O", 0.1699, 0.9676, 0.5395], ["Hf", 0.0777, 0.865, 0.6495], ["Hf", 0.8497, 0.0611, 0.167], ["In", 0.951, 0.8044, 0.1522], ["O", 0.4621, 0.2421, 0.6927], ["O", 0.904, 0.0379, 0.9951], ["O", 0.3346, 0.7066, 0.1346], ["O", 0.3154, 0.87, 0.9589], ["Hf", 0.8993, 0.2113, 0.6444], ["O", 0.4688, 0.2044, 0.2195], ["O", 0.5169, 0.234, 0.9693], ["Hf", 0.3182, 0.0105, 0.054], ["Hf", 0.1126, 0.4244, 0.579], ["O", 0.1324, 0.8026, 0.1106], ["O", 0.7608, 0.5267, 0.0231], ["O", 0.391, 0.4096, 0.1068], ["O", 0.5414, 0.7954, 0.0146], ["Hf", 0.5987, 0.2124, 0.8074], ["Hf", 0.8831, 0.5653, 0.6191], ["O", 0.2118, 0.5481, 0.2856], ["Hf", 0.581, 0.1355, 0.0989], ["Hf", 0.6648, 0.6695, 0.0429], ["O", 0.6819, 0.3382, 0.9219], ["O", 0.2345, 0.687, 0.9036], ["O", 0.9044, 0.3944, 0.2243], ["O", 0.3466, 0.3646, 0.3365], ["O", 0.1393, 0.0134, 0.9976], ["O", 0.1345, 0.1405, 0.3613], ["O", 0.1237, 0.4977, 0.7541], ["O", 0.1369, 0.2791, 0.8994], ["Hf", 0.4577, 0.0951, 0.5923], ["Hf", 0.0399, 0.1479, 0.9656], ["O", 0.7898, 0.8884, 0.1568], ["O", 0.1706, 0.8586, 0.35], ["O", 0.983, 0.1844, 0.1292], ["O", 0.6254, 0.3158, 0.3858], ["O", 0.2988, 0.1018, 0.6934], ["Hf", 0.8059, 0.898, 0.5848], ["O", 0.5105, 0.594, 0.0535], ["Hf", 0.8279, 0.0335, 0.837], ["Hf", 0.4741, 0.6947, 0.2338], ["O", 0.9317, 0.921, 0.7405], ["Hf", 0.6726, 0.4224, 0.5313], ["O", 0.0602, 0.3765, 0.4112], ["Hf", 0.0532, 0.9884, 0.3965], ["O", 0.024, 0.5743, 0.5236], ["O", 0.4036, 0.9314, 0.6013], ["O", 0.9652, 0.8905, 0.5067], ["O", 0.3441, 0.1476, 0.4643], ["Hf", 0.0145, 0.2574, 0.287], ["O", 0.7554, 0.1684, 0.7522], ["O", 0.181, 0.9216, 0.7805], ["Hf", 0.7222, 0.1579, 0.4232], ["O", 0.4934, 0.5392, 0.3073], ["O", 0.2965, 0.0495, 0.2176], ["O", 0.721, 0.5384, 0.6571], ["O", 0.503, 0.4834, 0.5419], ["In", 0.8828, 0.7399, 0.8251], ["O", 0.5002, 0.8501, 0.2968], ["O", 0.8096, 0.0664, 0.5508], ["Hf", 0.4721, 0.4711, 0.7176], ["O", 0.3862, 0.6182, 0.7683], ["O", 0.7798, 0.2833, 0.5339], ["Hf", 0.6016, 0.9043, 0.8797], ["O", 0.9797, 0.9591, 0.2417], ["O", 0.3276, 0.1011, 0.9107], ["O", 0.9676, 0.7952, 0.9703], ["In", 0.7431, 0.4724, 0.8292], ["O", 0.8532, 0.7313, 0.6403], ["O", 0.1752, 0.2873, 0.2016], ["Hf", 0.5202, 0.4181, 0.9883], ["O", 0.2101, 0.7522, 0.6005], ["O", 0.4633, 0.8267, 0.81]]}, "run_times": ["r²SCAN and HSE06 on the channel's crystal in our DFT code (4 atoms): 11 s on 16 vCPUs (Intel Xeon).", "melt, quench and vibrations of the glass with PET-MAD, 6 runs (116 atoms): 917 to 993 s each on 4 vCPUs (Intel Xeon).", "r²SCAN relaxation of the glass in our DFT code, 6 runs (116 atoms): 308 to 1,742 s each on 16 vCPUs (AMD EPYC, Intel Xeon).", "levels of the glass in our DFT code, once with HSE06 and twice with dielectric-dependent PBE0, 6 runs (116 atoms): 641 to 808 s each on 16 vCPUs (AMD EPYC).", "melt and quench of the insulator on the channel with PET-MAD, 10 runs (293 atoms): 1,202 to 4,118 s each on 16 vCPUs (AMD EPYC).", "r²SCAN relaxation of the stack in our DFT code, 10 runs (383 atoms): 450 to 1,464 s each on 16 vCPUs (AMD EPYC, Intel Xeon)."]}